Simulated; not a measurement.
{"formula": "Ni5Rh5Pt2", "space_group": "C2/m", "property": "relaxed structure and formation energy", "method": {"name": "r²SCAN", "program": "dft", "known_error": "On magnetic metals in our tests, it missed measured formation enthalpies by 0.08 eV per atom and volumes by 2% on average. Its competing phases and elements may have used any of our builds. Put on one zero, their energies agreed within 0.13 meV per atom in nine of ten, but about one magnetic run in fifty ended in another state."}, "notes": ["A learned potential took the relaxation's first steps, and DFT finished it. No distortion of lower symmetry was looked for, except any that an order of spins or orbitals brings, so the crystal may be unstable against one.", "The values with spin–orbit coupling rest on a further run, with no atom moved and the spins started along c. All the others leave it out.", "The hull is built from a list of measured and predicted phases of these elements, in the same method. Most of those were relaxed by a learned potential and then loosely by DFT, which in a few left the potential's cell as it was.", "In our tests the cohesive energies of 22 transition metals missed by 0.4 eV per atom on average, and a compound carries its elements' errors in proportion.", "The states at the Fermi level are averaged over about 0.1 eV.", "A label such as Ni1 counts that element's sites, in the structure's order.", "The formation energy is relative to ferromagnetic fcc Ni, fcc Rh and fcc Pt.", "Our list of phases has no other structure of this formula, so none was compared.", "The magnetic orders were compared without spin–orbit coupling, which is strong on Rh, and can change which is lowest.", "r²SCAN can give a metal moments that are too large, or that the real one lacks, and can choose the wrong order."], "values": {"formation_energy_eV_per_atom": -0.008, "energy_above_hull_meV_per_atom": 48, "cohesive_energy_eV_per_atom": 5.16, "band_gap_eV": 0.0, "states_at_fermi_level_per_eV_per_atom": 1.02, "unenhanced_sommerfeld_coefficient_mJ_per_K2_per_mol_of_atoms": 2.4, "density_g_per_cm3": 12.8, "volume_Å3_per_atom": 12.95, "magnetic_order": "ferromagnetic", "kind_of_order_is_decided_in_this_method": true, "net_moment_μB_per_formula_unit": 9.8, "formation_energy_with_spin_orbit_eV_per_atom": -0.007, "band_gap_with_spin_orbit_eV": 0.0, "states_at_fermi_level_with_spin_orbit_per_eV_per_atom": 1.06, "dimensions_of_bonding": 3, "is_polar": false, "nearest_neighbours_Å": {"Ni–Ni": 2.58, "Ni–Rh": 2.58, "Ni–Pt": 2.61}, "neighbours": {"Ni1": "4 Pt at 2.61 Å, 6 Rh (4 at 2.67 and 2 at 2.68 Å) and 2 Ni at 2.68 Å [cuboctahedron]", "Ni2": "3 Ni (1 at 2.58, 1 at 2.60 and 1 at 2.68 Å), 6 Rh (2 at 2.60, 2 at 2.64 and 2 at 2.65 Å) and 3 Pt (2 at 2.63 and 1 at 2.73 Å) [cuboctahedron]", "Ni3": "8 Rh at 2.58 to 2.63 Å and 4 Ni (1 at 2.58, 1 at 2.60 and 2 at 2.68 Å) [cuboctahedron]", "Rh1": "8 Ni (4 at 2.60 and 4 at 2.61 Å) and 4 Rh at 2.61 Å [cuboctahedron]", "Rh2": "6 Ni at 2.58 to 2.68 Å, 3 Rh (1 at 2.61 and 2 at 2.62 Å) and 3 Pt (2 at 2.71 and 1 at 2.73 Å) [cuboctahedron]", "Rh3": "7 Ni at 2.58 to 2.67 Å, 3 Rh (1 at 2.61 and 2 at 2.62 Å) and 2 Pt at 2.63 and 2.68 Å [cuboctahedron]", "Pt": "5 Ni (2 at 2.61, 2 at 2.63 and 1 at 2.73 Å), 5 Rh at 2.63 to 2.73 Å and 2 Pt at 2.70 Å [cuboctahedron]"}, "lowest_mixture_of_other_formulas": [{"formula": "Ni3Pt", "space_group": "Pm-3m", "share_of_atoms": 0.5, "formation_energy_eV_per_atom": -0.09, "structure_is_from": "the Materials Project"}, {"formula": "Rh", "share_of_atoms": 0.417}, {"formula": "NiPt", "space_group": "P4/mmm", "share_of_atoms": 0.083, "formation_energy_eV_per_atom": -0.132, "structure_is_from": "the Materials Project"}], "energy_above_that_mixture_meV_per_atom": 48}, "structure": {"cell": {"a": 11.265, "b": 3.7, "c": 8.355, "beta": 116.79}, "sites": [["Ni", "2a", 0, 0, 0], ["Ni", "4i", 0.0812, 0, 0.744], ["Ni", "4i", 0.1634, 0, 0.499], ["Rh", "2d", 0, 0.5, 0.5], ["Rh", "4i", 0.2513, 0, 0.2603], ["Rh", "4i", 0.4138, 0, 0.7419], ["Pt", "4i", 0.3387, 0, 0.0045]], "relaxed_in": "r²SCAN", "before_relaxation": {"source": "a calculated one from the Alexandria database", "space_group": "C2/m", "cell": {"a": 11.398, "b": 3.707, "c": 8.449, "beta": 116.92}, "sites": [["Ni", "2a", 0, 0, 0], ["Ni", "4i", 0.0808, 0, 0.7441], ["Ni", "4i", 0.1653, 0, 0.5001], ["Rh", "2d", 0, 0.5, 0.5], ["Rh", "4i", 0.252, 0, 0.2601], ["Rh", "4i", 0.4135, 0, 0.7415], ["Pt", "4i", 0.3392, 0, 0.0052]]}}, "run_times": {"relaxation_and_ground_state": ["The learned potential PET-OMat, first guess at the structure, which DFT may not use (12 atoms): 7 s on 4 vCPUs (AMD EPYC).", "r²SCAN single point, 2 runs (12 atoms): 39 s (288 k-points, light settings) and 40 s (81 k-points, spin-polarised) on 4 vCPUs (Intel Xeon).", "r²SCAN single point, 13 runs (12 atoms): from 9 s to 86 s (both of those: 288 k-points, spin-polarised, light settings) on 16 vCPUs, summing to 4.4 min.", "r²SCAN relaxation, 3 runs (12 atoms): from 12 s (240 k-points, 6 steps) to 41 s (240 k-points, spin-polarised, 5 steps) on 16 vCPUs, summing to 75 s.", "r²SCAN single point (12 atoms, 288 k-points, spin-polarised, light settings): 27 s on 16 vCPUs (AMD EPYC).", "r²SCAN single point with band energies, 2 runs (12 atoms, 675 k-points, bands at 212 k-points, spin-polarised): 32 to 46 s each on 16 vCPUs.", "r²SCAN single point with density of states (12 atoms, 135 k-points, 1,080-point k-mesh for the density of states, spin-polarised): 22 s on 16 vCPUs (AMD EPYC).", "r²SCAN+SOC single point with density of states (12 atoms, 135 k-points, 1,080-point k-mesh for the density of states): 75 s on 16 vCPUs (AMD EPYC).", "Together these used 2.5 vCPU-hours."]}}